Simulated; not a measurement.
{"film": "amorphous In–Zn oxide (In:Zn = 1:2)", "defect": "an oxygen vacancy", "method": "Plane-wave PAW DFT in VASP 6.6.1, with the potentials In_d, Ga_d_GW, Zn, O and H, at 450 eV, in a periodic amorphous cell of about 72 metal atoms, made self-consistent at the one k-point (¼, ¼, ¼). Each run begins with a rough one in PBEsol, which in a charged cell gives a BRMIX warning, as it starts from neutral atoms. Every run is a single point at a structure that r²SCAN relaxed in our DFT code, in a cell that a learned potential had quenched. A defect's structure is a minimum from a search about one site. It needn't be the lowest there, nor its charge the stable one. The cell has one defect for about 100 O, and a uniform background cancels any charge. Its O are matched to the perfect film's by the least movement, which also names any vacant site, and a distance from the defect is from the nearest of that site and its H. The O K edge is the absorption of X-rays by one O's 1s electron, in the dipole approximation, as the mean of three polarisations. The cell is made self-consistent, without spin, with a whole 1s electron or half of one taken from that O and from the cell, in the meta-GGA r²SCAN or LAK. With that density held, the empty levels are found at four special k-points. A line's energy is its level, plus the cost in total energy of the whole hole in the same functional, plus one constant for each method, which puts crystalline ZnO's highest peak at 537.6 eV, the median of seven published spectra, which span 1.1 eV. Lines are Gaussians, 1 eV wide at half height, and there are no vibrations or excitations of a second electron. Everything is for 528 to 548 eV. The edge is where the cross-section first reaches 0.25 Mb, the mean energy is weighted by it, and a peak is a maximum that stands out by 3% of the highest. An initial-state shift is the depth of r²SCAN's 1s level with no hole, less the mean in the perfect cell. For that, the levels of the half of the atoms that lie furthest from the defect are aligned with the perfect cell's. The O is the hydroxyl's, or at a vacancy the one within 4 Å whose level the vacancy changes most, up or down. It's compared with the O at the same site of the perfect film. A film's spectrum would be the mean over all its O. In, Ga and Zn count as bonded to O within 2.65, 2.35 and 2.5 Å, and to H within 2.45, 2.2 and 2.25, and H to O within 1.3.", "film's_making": "The film is modelled by 7 cubic, periodic and stoichiometric cells of 156 atoms, with no surface and no hydrogen of their own. A learned potential cooled each from a melt, at 10 K/ps from 1,900 to 700 K, at no pressure. 1 more of this film's cells was dropped for beginning to crystallise. r²SCAN relaxed the cells to zero pressure, though a cube keeps a shear stress of about 1 GPa, and aged them: it put a vacancy (neutral, and +2) or a proton at each O, or a hydride beside each metal atom, relaxed, undid that and relaxed again, and kept any form that was over 0.04 eV lower with no O–O or metal–metal bond. A wider search can still find lower ones. A sputtered or ALD film isn't made so, and its structure may differ.", "known_errors": "At three sites in r²SCAN with a whole hole, a 3×3×3 mesh in place of the four k-points changed the cross-section by 1% on average, and moved the edge and peaks by at most 0.1 eV, though a faint peak can come or go. No larger cell was tried, and no second code has repeated a spectrum.", "lab_check": "Six measured peaks of crystalline β-Ga₂O₃, In₂O₃ and Mg(OH)₂ were compared with our nearest ones. On the scale that we had fixed beforehand, from the highest peaks of ZnO and MgO, r²SCAN's with a whole hole were 1.0 eV off on average, or 30% of the peaks' spacing, which misses our bar of 15%. That matched different peaks of MgO, so after seeing the spectra we set the scale here on ZnO alone. On it the miss is 0.5 eV (15%) with a whole hole in either functional, which is no fresh test. Half a hole does as well on the oxides, but gives no separate first peak in the hydroxide. The heights weren't checked, and we found no measured spectrum of a film like these or of a defect.", "series": "O K edges: oxygen vacancies in amorphous In–Zn oxide (In:Zn = 1:2)", "cell": {"name": "cell 1, site 154", "atoms_with_no_defect": "In24 Zn48 O84", "side_Å": 12.46, "film's_density_g/cm³": 6.17}, "charge": "0", "metals_about_the_vacant_site_in_the_perfect_film": "In2Zn2", "atoms_within_4_Å_of_the_defect_or_described_below,_by_their_numbers_in_this_cell,_xyz_in_Å": "the vacant site: 0.00 0.00 0.00; Zn 66: 1.30 -0.89 -0.55; In 14: -0.77 0.95 -1.27; In 4: 1.20 1.27 1.17; O 114: 0.90 -2.19 0.84; O 92: -2.58 0.89 -0.10; Zn 38: -0.97 -2.60 0.81; O 85: 2.88 -0.10 0.34; O 95: 0.57 0.24 2.97; O 99: 0.54 0.95 -2.99; O 84: -0.20 2.88 1.42; O 139: 1.67 2.68 -0.68; O 115: -1.77 -0.51 -2.65; O 72: 1.70 -1.46 -2.38; Zn 24: -2.21 2.48 1.04; Zn 45: -3.34 -0.61 0.88; Zn 33: 0.04 -0.90 -3.43; O 113: -2.70 -2.31 0.11; O 126: -1.22 -1.97 2.75; O 125: -1.19 3.05 -1.56; Zn 65: -1.59 0.00 3.28; In 15: 0.91 -1.94 2.96; Zn 54: -2.49 -2.14 -1.87", "about_this_form": ["In r²SCAN this form's highest filled level lies over the conduction edge or within 0.3 eV of it, so in a larger cell the band may take its electrons."], "O": "atom 114", "is": "the most changed O within 4 Å", "neighbours_(and_how_many_O_each_metal_has)": "Zn at 1.92 Å (4 O), Zn at 1.94 Å (3 O), Zn at 2.05 Å (4 O), In at 2.14 Å (6 O)", "from_the_defect_Å": 2.52, "in_the_perfect_film": "Zn at 1.94 Å (4 O), Zn at 1.95 Å (4 O), Zn at 1.96 Å (4 O), In at 2.12 Å (6 O)", "moved_from_there_Å": 0.15, "initial-state_shift_in_r²SCAN_eV": 0.04, "of_which_the_change_from_the_perfect_film_eV": 0.22, "absorption_in_the_perfect_film": {"cross-section_in_Mb_at_every_0.5_eV_from_528_eV": {"r²SCAN, whole hole": "0.00 0.00 0.00 0.00 0.00 0.01 0.04 0.11 0.21 0.36 0.56 0.77 0.93 0.87 0.77 0.76 0.76 0.74 0.75 0.72 0.63 0.65 0.82 0.90 0.80 0.68 0.58 0.49 0.47 0.48 0.42 0.38 0.38 0.40 0.45 0.49 0.48 0.41 0.36 0.33 0.32", "r²SCAN, half a hole": "0.00 0.00 0.00 0.00 0.02 0.04 0.09 0.15 0.24 0.36 0.52 0.74 0.88 0.87 0.83 0.83 0.84 0.87 0.84 0.73 0.67 0.78 0.96 1.00 0.97 0.89 0.74 0.66 0.66 0.59 0.51 0.48 0.47 0.51 0.58 0.63 0.56 0.48 0.42 0.39 0.40", "LAK, whole hole": "0.00 0.00 0.00 0.00 0.00 0.02 0.05 0.12 0.22 0.37 0.57 0.79 0.93 0.84 0.73 0.71 0.71 0.70 0.71 0.67 0.60 0.63 0.78 0.85 0.76 0.65 0.56 0.48 0.46 0.46 0.41 0.38 0.37 0.40 0.44 0.48 0.47 0.41 0.36 0.33 0.32"}, "peaks_in_eV_(and_Mb)": {"r²SCAN, whole hole": "534.1 (0.93), 539.4 (0.90), 545.7 (0.49)", "r²SCAN, half a hole": "534.2 (0.89), 536.6 (0.87), 539.4 (1.00), 545.4 (0.63)", "LAK, whole hole": "534.0 (0.93), 539.4 (0.85), 545.7 (0.48)"}, "edge_eV": {"r²SCAN, whole hole": 532.17, "r²SCAN, half a hole": 532.05, "LAK, whole hole": 532.12}, "mean_energy_eV": {"r²SCAN, whole hole": 539.02, "r²SCAN, half a hole": 539.29, "LAK, whole hole": 539.0}}, "absorption_with_the_defect": {"cross-section_in_Mb_at_every_0.5_eV_from_528_eV": {"r²SCAN, whole hole": "0.00 0.00 0.00 0.00 0.01 0.03 0.07 0.15 0.27 0.38 0.54 0.79 0.93 0.82 0.72 0.68 0.68 0.83 0.98 0.88 0.75 0.76 0.83 0.85 0.70 0.54 0.48 0.43 0.40 0.38 0.35 0.32 0.31 0.34 0.38 0.40 0.44 0.44 0.39 0.36 0.38", "r²SCAN, half a hole": "0.00 0.00 0.00 0.01 0.04 0.07 0.13 0.21 0.29 0.39 0.58 0.85 0.91 0.80 0.74 0.69 0.75 0.94 1.01 0.90 0.87 0.99 1.13 1.06 0.85 0.73 0.65 0.58 0.53 0.47 0.42 0.38 0.39 0.42 0.45 0.51 0.54 0.49 0.43 0.45 0.46", "LAK, whole hole": "0.00 0.00 0.00 0.00 0.01 0.03 0.08 0.16 0.28 0.39 0.55 0.79 0.90 0.80 0.70 0.65 0.66 0.82 0.94 0.82 0.71 0.73 0.80 0.80 0.66 0.52 0.46 0.42 0.39 0.37 0.34 0.32 0.31 0.33 0.37 0.39 0.43 0.44 0.39 0.36 0.38"}, "peaks_in_eV_(and_Mb)": {"r²SCAN, whole hole": "534.0 (0.93), 537.0 (0.98), 539.3 (0.86), 546.2 (0.45)", "r²SCAN, half a hole": "533.8 (0.93), 536.9 (1.01), 539.1 (1.14), 545.9 (0.54)", "LAK, whole hole": "533.9 (0.90), 537.0 (0.94), 539.2 (0.82), 546.3 (0.45)"}, "edge_eV": {"r²SCAN, whole hole": 531.92, "r²SCAN, half a hole": 531.74, "LAK, whole hole": 531.86}, "mean_energy_eV": {"r²SCAN, whole hole": 538.79, "r²SCAN, half a hole": 538.99, "LAK, whole hole": 538.77}}, "change_from_the_perfect_film_eV": {"edge": {"r²SCAN, whole hole": -0.25, "r²SCAN, half a hole": -0.31, "LAK, whole hole": -0.26}, "mean energy": {"r²SCAN, whole hole": -0.23, "r²SCAN, half a hole": -0.3, "LAK, whole hole": -0.23}}, "run_times": ["r²SCAN ground state, with core levels and field gradients, in VASP, 2 runs (155 to 156 atoms): 449 to 585 s each on 16 vCPUs (AMD EPYC).", "r²SCAN single point with a core hole, and its absorption at that density, in VASP, 2 runs (155 to 156 atoms): 1,266 to 2,262 s each on 16 vCPUs (AMD EPYC).", "r²SCAN single point with half a core hole, and its absorption at that density, in VASP, 2 runs (155 to 156 atoms): 1,443 to 1,876 s each on 16 vCPUs (AMD EPYC, Intel Xeon).", "LAK single point with a core hole, and its absorption at that density, in VASP, 2 runs (155 to 156 atoms): 2,472 to 2,729 s each on 16 vCPUs (AMD EPYC).", "LAK ground state, with core levels and field gradients, in VASP, 2 runs (155 to 156 atoms): 474 to 831 s each on 16 vCPUs (AMD EPYC)."]}